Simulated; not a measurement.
{"formula": "YSc2Au", "space_group": "Immm", "property": "electric field gradients and quadrupole couplings", "method": {"name": "r²SCAN", "program": "dft", "known_error": "These runs use's own PAW data, which differ from the ground state's."}, "notes": ["The gradients are for atoms at rest. Vzz is the tensor's principal value of largest size. A coupling is the size of eQVzz/h, for the isotope's tabulated quadrupole moment Q (Stone, IAEA, INDC(NDS)-0833, 2021).", "Spin–orbit coupling is left out, which can move the gradients at and beside Au. In our tests it moved some heavy elements' by next to nothing, and Bi's in Bi₂Se₃ by over half."], "caution": "Some of these results are doubtful; see the notes after them.", "structure": {"cell": {"a": 3.516, "b": 5.076, "c": 10.798}, "sites": [["Y", "2a", 0, 0, 0], ["Sc", "4j", 0.5, 0, 0.2903], ["Au", "2c", 0.5, 0.5, 0]], "relaxed_in": "r²SCAN", "starting_structure": "a calculated one from the Alexandria database"}, "values": {"sites": {"Y": {"Vzz_1e21_V_per_m2": -3.85, "asymmetry": 0.93}, "Sc": {"Vzz_1e21_V_per_m2": 3.48, "asymmetry": 0.41, "isotope": "45Sc", "quadrupole_coupling_size_MHz": 18.5, "highest_NQR_line_MHz": 3.9}, "Au": {"Vzz_1e21_V_per_m2": -11.7, "asymmetry": 0.77, "Vzz_axis": "along b", "isotope": "197Au", "quadrupole_coupling_size_MHz": 155, "highest_NQR_line_MHz": 84.6}}}, "ground_state": {"method": "r²SCAN", "program": "dft", "energy_above_hull_meV_per_atom": 106, "magnetic_order": null}, "notes_on_the_results": {"notes": ["By Löwdin's projections in the DFT code, Au's d orbitals hold 9.55 electrons, and dxy + dx²−y² − (dxz + dyz)/2 − dz² is +0.01, with z along the axis of Vzz. These counts move charge from anions to cations, so they compare only between sites with like neighbours, and to about 0.03 electron. A positive imbalance makes Vzz more positive, but uneven p orbitals, which aren't counted, often outweigh it.", "The gradient at Au is less sure than the known error says. Those of linear gold(I) were 11 to 38% too small, and those of square-planar gold(III) up to 1.9 mm/s off, most of all where the measured one is near zero.", "At Y and Sc, a coarser mesh of k-points may change the gradient by up to a quarter, or by 0.04 × 10²¹ V/m² where it is small.", "Where the asymmetry is near 1, Vzz's sign and axis say little."]}, "run_times": {"this_property": ["r²SCAN single point with electric field gradients (4 atoms, 11,664 k-points): 4.1 min on 4 vCPUs (Intel Xeon).", "r²SCAN single point with electric field gradients on a coarser k-mesh as a check (4 atoms, 4,096 k-points): 45 s on 4 vCPUs (Intel Xeon).", "r²SCAN single point (4 atoms, 2,560 k-points): 67 s on 4 vCPUs (Intel Xeon).", "Together these used 24 vCPU-minutes."]}}